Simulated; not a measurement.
{"formula": "BaCu3S3", "space_group": "R-3", "property": "band gap", "method": {"name": "HSE06, without phonons or spin–orbit coupling", "program": "dft", "known_error": "In our tests HSE06 closed several narrow gaps, of up to 0.3 eV, and an optical one of 0.75 eV. A zero can also be false where the real crystal has a lower symmetry."}, "notes": ["The calculation keeps the crystal's symmetry, so it could miss a gap that needs orbitals or charges to order, or atoms to pair."], "caution": "The crystal's structure or ground state is in some doubt; see the notes after the results.", "structure": {"cell": {"a": 6.699, "c": 22.101}, "sites": [["Ba", "6c", 0, 0, 0.1667], ["Cu", "18f", 0.0003, 0.3358, 0.6261], ["S", "18f", 0.0001, 0.3305, 0.4019]], "relaxed_in": "r²SCAN", "starting_structure": "a calculated one from the Alexandria database"}, "values": {"band_gap_eV": 0.0}, "ground_state": {"method": "r²SCAN", "program": "dft", "energy_above_hull_meV_per_atom": 67, "band_gap_eV": 0.0, "magnetic_order": "none"}, "notes_on_the_results": {"notes": ["The remaining notes are on the crystal's structure and ground state.", "The crystal lies 67 meV per atom above another structure of this formula, one from Alexandria in space group Pm-3n."]}, "run_times": {"this_property": ["HSE06 single point with band energies (14 atoms, 4×4×4 k-mesh, bands at 4 k-points): 75 s on 16 vCPUs (Intel Xeon).", "HSE06 single point (14 atoms, 4×4×4 k-mesh): 17 s on 16 vCPUs (AMD EPYC).", "Together these used 25 vCPU-minutes."]}}